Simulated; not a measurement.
{"step": "CH2N* → HCN* + H*", "face": "Al₃Ti(110)", "about": "Part of a network of reactions for the thermal atomic layer deposition of Al3Ti on itself. The slab was cut from the crystal at rev-vdW-DF2's lattice (a = 3.833, c = 8.610 Å), and is 8.1 Å thick, with its lowest 57% of atoms held and Al outermost. In rev-vdW-DF2 it had the lowest surface energy of 23 endings of 9 low-index faces that aren't polar, each in its smallest cell, at chemical potentials midway between those of the film's equilibria with its two neighbouring solids. In rev-vdW-DF2's tests of this slab with Cl, CO and an adatom, a finer k-mesh than the energies' moved an energy of adsorption by up to 0.03 eV (1.9%), a wider cell (where the site was the same) by 0.007 eV (0.5%), and more held layers by 0.07 eV (4.5%), where the percentages are of those energies' mean size.", "method": "Plane-wave PAW DFT in our DFT code. rev-vdW-DF2 made the structures and vibrations, from starts that learned potentials proposed, and r²SCAN+rVV10, optB88-vdW and RPBE are single points on those structures. optB88-vdW is close kin to rev-vdW-DF2, so their agreement shows little, and RPBE has no dispersion, so it binds large fragments too weakly. A star marks what is adsorbed. Each fragment is alone in its cell on a clean face, where a film that grows is crowded and rough. Energies are electronic, with no zero-point energy unless they say so. The slab is Al66Ti18, with its lowest 48 atoms held, in a cell of 1.40 nm² by 25 Å, with a dipole correction. Its k-mesh is 2×2 shifted for structures and 3×3 shifted for energies, which are extrapolated from a Gaussian smearing of 0.2 eV. Each energy had a search for lower electronic states. rev-vdW-DF2's also tested for a magnet, and the other methods have spin only where it found one. Wavenumbers are with the slab held still, so by the reduced mass the stretch of a bond to one of its atoms is too low, by up to about half where that atom is much the lighter. Reactants and products are each at their lowest found, and apart, from runs that aren't among those timed here. Atoms count as bonded within 1.22 times the sum of their covalent radii plus 0.1 Å, and hollows of different stacking aren't told apart.", "search": "The learned potential PET-MAD began 18 scans and 40 guesses with the bonds half made, and refined the lowest, which it also tried at 24 other places. Another learned potential climbed from 32 copies of the lowest tops. DFT tried 3 of the lowest paths, and a lower one may exist. Moves between sites and conformers are taken to be faster than the step. One calculator jumped between all these structures, which is the likely cause of any warning on its trajectory's energy.", "known_errors": ["Against 15 barriers of small molecules on Ru, Rh, Ir and NiAl, derived from measurements (three are those of functionals that match molecular beams, one of them RPBE), the mean absolute error was 0.41 eV (46% of the mean size) in rev-vdW-DF2, 0.50 (55%) in r²SCAN+rVV10, 0.35 (39%) in optB88-vdW and 0.16 (18%) in RPBE. On average rev-vdW-DF2 put the 7 from the gas 0.56 eV (77%) too low, the 5 splittings on the surface 0.29 eV (31%) too low and the 3 recombinations 0.28 eV (22%) too high. In rev-vdW-DF2, 29 differences between them of over 0.2 eV (0.87 on average) were 58% off, and 86% had the right sign. So rev-vdW-DF2 missed our pass mark (0.2 eV and 25%, with differences under 50% off and 85% right in sign). RPBE met it. Trends between faces are barely tested. No measured case had a halogen, a precursor or a large ligand, or was on Mo or a silicide.", "A random 162 steps were searched again on PET-MAD alone, about three times as hard and from another seed. In rev-vdW-DF2 its top was over 0.1 eV lower (about 14% of a typical barrier) in 24, and that much higher in 11. Only 10 of the lower ones were converged saddles that lead to the products, and those were at most 0.5 eV lower.", "As a test of the program alone, VASP made r²SCAN+rVV10 single points on the same structures for 1099 steps of smaller fragments without spin. Its barriers differed from our DFT code's by a mean 0.004 eV (0.6% of their mean size), and by at most 0.03."], "outcome": "The top is a saddle that was converged on DFT's forces, with a negative curvature along its mode. DFT relaxations from its two sides gave the structures before and after it. Those could stop at 0.05 eV/Å, so either may be a shelf and no true minimum.", "top_above_the_reactants_eV": {"rev-vdW-DF2": 1.15, "r²SCAN+rVV10": 1.26, "optB88-vdW": 1.16, "RPBE": 1.36, "range": "0.21 eV, 17% of their mean size (0.11 eV without RPBE)"}, "reaction_energy_eV": {"rev-vdW-DF2": 0.63, "r²SCAN+rVV10": 0.74, "optB88-vdW": 0.61, "RPBE": 0.87, "range": "0.26 eV, 36% of their mean size (0.13 eV without RPBE)", "signs": "agree"}, "rates": {"about": "By transition-state theory, at kT/h over the highest in free energy of the top and the two sides, with no tunnelling, diffusion or count of equivalent paths. Where two fragments meet, a constant is per site, and is to be multiplied by both coverages. The adsorbate's atoms vibrate harmonically on a rigid slab, with imaginary modes and those under 50 cm⁻¹ raised to that, which understates the entropy of what is loosely bound.", "°C": [200, 300, 400], "forward": {"rev-vdW-DF2_zero_point_change_to_the_top_eV": -0.16, "rev-vdW-DF2_prefactor_over_the_top_at_300_°C_per_s": "4.9e+12", "log10_rate_constant_per_s": {"rev-vdW-DF2": [2.1, 4.0, 5.3], "r²SCAN+rVV10": [1.0, 3.1, 4.5], "optB88-vdW": [2.0, 3.9, 5.2], "RPBE": [-0.2, 2.1, 3.7], "range": [2.3, 1.9, 1.6], "range_without_RPBE": [1.1, 0.9, 0.8]}}, "backward": {"rev-vdW-DF2_zero_point_change_to_the_top_eV": -0.01, "rev-vdW-DF2_prefactor_over_the_top_at_300_°C_per_s": "9.0e+12", "log10_rate_constant_per_s": {"rev-vdW-DF2": [7.5, 8.5, 9.2], "r²SCAN+rVV10": [7.6, 8.5, 9.2], "optB88-vdW": [7.2, 8.2, 9.0], "RPBE": [7.8, 8.7, 9.4], "range": [0.6, 0.5, 0.4], "range_without_RPBE": [0.4, 0.3, 0.2]}}}, "in_rev-vdW-DF2": {"apart": {"CH2N*": "C to 1 Ti; N to 2 Al and 1 Ti", "HCN*": "C to 2 Al and 1 Ti; N to 2 Al and 1 Ti", "H*": "H to 2 Al and 1 Ti"}, "along_the_path": {"before": {"eV_against_the_top_on_the_structures_mesh": -0.73, "parting_C1–H3_Å": 1.1, "bonded": "C to 1 Al; N to 3 Al and 1 Ti"}, "top": {"eV_against_the_top_on_the_structures_mesh": 0.0, "parting_C1–H3_Å": 1.63, "bonded": "C to 1 Al and 1 Ti; H to 1 Al and 1 Ti; N to 2 Al and 1 Ti"}, "after": {"eV_against_the_top_on_the_structures_mesh": -0.31, "parting_C1–H3_Å": 2.59, "bonded": "C to 1 Al and 1 Ti; H to 2 Al and 1 Ti; N to 2 Al and 1 Ti"}}, "at_the_top": {"bonds_to_the_slab_Å": {"C1–Al(s)": [2.02], "C1–Ti(s)": [2.34], "H3–Ti(s)": [1.84], "H3–Al(s)": [1.93], "N4–Al(s)": [1.91, 1.92], "N4–Ti(s)": [2.15]}, "own_bonds_Å": {"C1–H2": 1.1, "C1–N4": 1.38}, "bader_charge_e": -2.57, "bader_charges_e": {"C1": -0.32, "H2": 0.03, "H3": -0.46, "N4": -1.82}, "work_function_eV": {"clean": 4.3, "with_it": 4.14}, "d_band_centre_of_the_bonded_atoms_when_clean_eV": 1.23, "largest_move_of_a_slab_atom_Å": 0.35, "wavenumbers_cm-1": "749i 273 341 401 484 525 639 992 1148 1186 1385 2935", "structure_Å": "C1 0.00 0.00 0.86; H2 -0.38 0.26 1.86; H3 -1.58 -0.03 0.47; N4 0.63 1.01 0.15; Ti(s) -1.00 0.57 -1.18; Al(s) 0.45 -1.85 0.20; Al(s) -2.43 -1.67 -0.09; Al(s) 1.86 0.56 -1.25; Al(s) 0.36 2.90 0.12"}}, "run_times": ["a search for a fragment's poses with the learned potential PET-MAD (88 atoms): 161 s on 16 vCPUs (AMD EPYC).", "a search for a step's saddles with the learned potential PET-MAD (88 atoms): 836 s on 16 vCPUs (Intel Xeon).", "rev-vdW-DF2 search for a saddle and its ends in our DFT code, with the learned potential PET-MAD choosing the steps (88 atoms): 443 s on 16 vCPUs (AMD EPYC).", "rev-vdW-DF2 relaxation of a slab in our DFT code (84 atoms): 22 s on 16 vCPUs (AMD EPYC).", "rev-vdW-DF2 single point on a slab in our DFT code, with a search for lower electronic states, 3 runs (84 to 88 atoms): 16 to 265 s each on 16 vCPUs (AMD EPYC, Intel Xeon).", "r²SCAN+rVV10 single point on a slab in our DFT code, with a search for lower electronic states, 2 runs (84 to 88 atoms): 87 to 102 s each on 16 vCPUs (AMD EPYC).", "optB88-vdW single point on a slab in our DFT code, with a search for lower electronic states, 2 runs (84 to 88 atoms): 23 to 49 s each on 16 vCPUs (AMD EPYC).", "RPBE single point on a slab in our DFT code, with a search for lower electronic states, 2 runs (84 to 88 atoms): 21 to 42 s each on 16 vCPUs (AMD EPYC, Intel Xeon).", "searches for saddles and their ends with a learned potential, and not DFT (88 atoms): 21 s on one shared H100.", "rev-vdW-DF2 force constants of an adsorbate by finite differences in our DFT code (88 atoms): 249 s on 16 vCPUs (AMD EPYC)."]}